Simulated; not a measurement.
{"material": "Pmn2₁ WTe₂(001) on Im-3m Cr(111)", "family": "joints between two conductors", "design": {"substrate": "Cr", "film": "WTe2", "fit": 1}, "method": "One abrupt interface between two stoichiometric slabs in vacuum, at 0 K, with the film strained to the substrate. Indices are on the axes of each space group's standard setting. Each crystal was relaxed beforehand in r²SCAN+rVV10 in VASP. The learned potential PET-MAD ranked its faces and endings, and with D3 chose the arrangement, and but for magnetic metals and some other magnets set the film's thinning and inner displacements and each slab's far face, which DFT holds as they are. r²SCAN+rVV10 in our DFT code (PAW, 480 eV, dipole correction) relaxed up to 6 Å on each side of the interface, and the same atoms of each slab alone, for up to three pairs of endings. The values are those of the pair with the highest work of separation less the cost of its two cuts, which is the potential's less what the bare slabs gain in DFT.", "check_against_measurements": {"summary": "The works were compared with published values for 30 pairs. The 6 pairs of solid elements, whose values rest on estimated surface energies, were 0.27 J/m² off (root mean square), but the 24 of a metal on a carbide, nitride or boride, mostly measured as liquid drops and then raised by 28% (the median by which the solid metals' calculated surface energies exceed their liquids' measured surface tensions), were 1.3 J/m² too high on average, and their differences hardly beat predicting none (1.15 against 1.26 J/m²). The work functions of 41 faces, nearly all of elements, were 0.31 eV off, and 0.11 eV too low on average. Works between other compounds, and the distance, are unchecked. About a fifth of the library was added after this comparison: most of its magnets, ordered alloys and semimetals, every crystal of over 24 atoms, and those with Pr, Nd or a noble gas.", "properties": {"work of separation": {"bar": "missed, with an error in a change of 1.18 J/m², against a bar of 0.45 and 1.44 for predicting no change", "least_change_taken_as_resolved": "1.45 J/m²"}, "contact potential": {"bar": "missed, with an error in a change of 0.41 eV, against a bar of 0.30 and 0.82 for predicting no change", "least_change_taken_as_resolved": "0.45 eV"}}}, "warnings": ["r²SCAN makes chromium's moments several times too large, and its real order is a spin-density wave, so these values needn't be real chromium's.", "Chromium's calculated lattice constant is 2.3% over the measured one, so the strains aren't real chromium's.", "Nothing tests how far the two crystals would react in time, or whether this interface could be grown. Other faces, endings or oxygen contents can give very different values."], "caution": "Some of these results are doubtful; see the notes after them.", "substrate": {"formula": "Cr", "space_group": "Im-3m", "lattice_lengths_A": [2.951, 2.951, 2.951], "face": "(111)", "cells_in_the_ending": 1, "outer_planes_before_relaxing": "Cr, Cr at 0.9 Å, Cr at 1.7 Å, Cr at 2.6 Å", "space_group_note": "The group is that without the spins. The cell was relaxed in a magnetic order of lower symmetry.", "bare_work_function_eV": 3.76}, "film": {"formula": "WTe2", "space_group": "Pmn2_1", "lattice_lengths_A": [3.497, 6.279, 14.387], "face": "(001)", "cells_in_the_ending": 1, "outer_planes_before_relaxing": "Te, Te at 0.6 Å, W₂ at 2.1 Å", "on_the_relaxed_bare_face": "each element's outermost atom lies at a depth of 0.0 Å for Te and 1.9 Å for W", "note": "The lattice lengths are the unstrained crystal's, and the bare levels the strained film's.", "bare_work_function_eV": 4.72}, "fit": "2 cells of WTe₂(001) on 3 of Cr(111), with [110] along [1-21], in 45.2 Å² and 66 atoms; the film is strained by +3.4% and −0.3% in the plane and −1.9% along its normal", "values": {"work_of_separation_J_per_m2": 1.46, "shortest_distance_across_A": 2.63, "contact_potential_eV": 0.95}, "standard_errors": {"contact_potential_eV": 0.05}, "definitions": {"work_of_separation_J_per_m2": "The energy to part the interface into two relaxed slabs, with the film still strained.", "shortest_distance_across_A": "The shortest distance between an atom of the substrate and one of the film.", "contact_potential_eV": "The film's work function less the substrate's, on the bare faces that join.", "standard_errors": "Rough allowances for tied endings, a field in a slab, charge in r²SCAN's bands or a semimetal's gap on the k-mesh. They aren't statistical, and leave out the method's own error."}, "search": ["the learned potential PET-MAD, with D3's dispersion, relaxed 32 placings, and has a work of separation of 2.15 J/m² for this one", "Cr ends, before relaxing and in one cell of its face, in Cr, Cr at 0.9 Å, Cr at 1.7 Å, Cr at 2.6 Å", "WTe₂ ends, before relaxing and in one cell of its face, in Te, Te at 0.6 Å, W₂ at 2.1 Å", "the potential has no spin, and was given V in place of Cr", "in the search, magnetic Cr kept its bulk's structure throughout"], "other_endings": [], "bonding": "shortest distance across 2.63 Å (Te–Cr, the film's atom first); contacts within 1.17 times their covalent radii and 0.7 Å of both atoms' shortest: Te–Cr 19.9 per nm² at 2.63–3.21 Å", "magnetism": ["bulk Cr is antiferromagnetic, with 2.7 µB on Cr, which came lowest from 3 collinear starts in VASP's r²SCAN before it was relaxed, by 293 meV for each magnetic atom; longer and non-collinear orders weren't tried, and the real crystal's may differ", "in our DFT code's spheres, which differ from VASP's, its magnetic atoms nearest the interface have 2.7 to 3.1 µB on Cr, against 3.0 to 3.2 µB on Cr at the bare face; inside the slab they have 2.5 µB on Cr", "Cr's cells are counted as magnetic ones, and its slab's moments needn't cancel", "with spins started as in the bulk, the joined cell has 0.0 µB, and its parts −1.8"], "moments_of_the_structures_atoms_bohr_magnetons": [-3.26, 3.05, -2.54, 2.62, -2.48, 2.51, -2.48, 2.48, -2.48, 2.44, -2.52, 2.54, -2.95, 3.0, -3.26, 3.05, -2.54, 2.62, -2.47, 2.51, -2.47, 2.48, -2.48, 2.36, -2.45, 2.51, -2.74, 2.89, -3.26, 3.05, -2.54, 2.62, -2.48, 2.51, -2.48, 2.48, -2.46, 2.43, -2.51, 2.47, -2.88, 3.07, -0.0, -0.0, -0.0, -0.0, -0.0, -0.0, -0.0, -0.01, -0.01, 0.02, -0.01, -0.0, 0.0, -0.0, -0.0, -0.0, -0.0, -0.0, -0.01, -0.0, -0.01, -0.01, -0.03, -0.02], "structure": {"cell_A": [[0.0, 7.228, 0.0], [-6.26, -3.614, 0.0], [0.0, 0.0, 38.4]], "symbols": "Cr Cr Cr Cr Cr Cr Cr Cr Cr Cr Cr Cr Cr Cr Cr Cr Cr Cr Cr Cr Cr Cr Cr Cr Cr Cr Cr Cr Cr Cr Cr Cr Cr Cr Cr Cr Cr Cr Cr Cr Cr Cr Te Te W W Te Te Te Te W W Te Te Te Te W W Te Te Te Te W W Te Te", "substrate_atoms": 42, "positions_from_the_learned_potential_A": [[-2.09, 1.2, 7.27], [-4.17, 0.0, 8.12], [-4.17, 2.41, 8.98], [-2.09, 1.2, 9.83], [-4.17, 0.0, 10.68], [-4.17, 2.41, 11.53], [-2.09, 1.2, 12.38], [-4.17, -0.0, 13.24], [-4.17, 2.41, 14.09], [-2.09, 1.2, 14.94], [-4.17, -0.0, 15.79], [-4.17, 2.41, 16.64], [-2.09, 1.2, 17.49], [-4.17, -0.0, 18.35], [-4.17, 4.82, 7.27], [-0.0, 0.0, 8.12], [-0.0, 2.41, 8.98], [-4.17, -2.41, 9.83], [-0.0, 0.0, 10.68], [-6.26, -1.2, 11.53], [-4.17, -2.41, 12.38], [-0.0, 0.0, 13.24], [-6.26, -1.2, 14.09], [-4.17, 4.82, 14.94], [-0.0, 0.0, 15.79], [-0.0, 2.41, 16.64], [-4.17, 4.82, 17.49], [0.0, 0.0, 18.35], [-6.26, 1.2, 7.27], [-2.09, 3.61, 8.12], [-2.09, 6.02, 8.98], [-0.0, 4.82, 9.83], [-2.09, 3.61, 10.68], [-2.09, 6.02, 11.53], [-0.0, 4.82, 12.38], [-2.09, 3.61, 13.24], [-2.09, 6.02, 14.09], [0.0, 4.82, 14.94], [-2.09, 3.61, 15.79], [-2.09, 6.02, 16.64], [0.0, 4.82, 17.49], [-2.09, 3.61, 18.35], [-6.26, -0.2, 31.13], [-3.15, 5.25, 30.51], [-4.41, 0.2, 29.18], [-0.82, 4.8, 28.96], [-5.2, -2.05, 27.64], [-5.22, 1.6, 27.01], [-3.81, -0.86, 24.2], [-0.63, 4.69, 23.56], [-5.56, -1.02, 22.19], [-2.83, 5.08, 22.02], [-5.11, 1.12, 20.57], [-4.78, -2.58, 20.2], [-3.13, 1.6, 31.13], [-0.02, 7.05, 30.51], [-1.28, 2.01, 29.18], [-3.95, 3.0, 28.96], [-2.08, -0.24, 27.64], [-2.09, 3.41, 27.01], [-0.85, 1.12, 23.92], [-4.05, 2.88, 23.37], [-2.88, 0.55, 22.1], [-0.23, 6.8, 21.8], [-1.71, 2.7, 20.82], [-1.99, -0.97, 19.62]], "relaxed_positions_A": [[-2.09, 1.2, 7.27], [-4.17, 0.0, 8.12], [-4.17, 2.41, 8.98], [-2.09, 1.2, 9.83], [-4.17, 0.0, 10.68], [-4.17, 2.41, 11.53], [-2.09, 1.2, 12.38], [-4.18, -0.0, 13.23], [-4.17, 2.41, 14.09], [-2.09, 1.2, 14.93], [-4.18, -0.01, 15.78], [-4.16, 2.4, 16.64], [-2.09, 1.2, 17.46], [-4.18, -0.03, 18.33], [-4.17, 4.82, 7.27], [0.0, 0.0, 8.12], [0.0, 2.41, 8.98], [-4.17, -2.41, 9.83], [0.0, 0.0, 10.68], [-6.26, -1.2, 11.53], [-4.17, -2.41, 12.38], [-0.0, -0.0, 13.22], [-6.26, -1.2, 14.09], [-4.18, 4.82, 14.92], [-0.0, -0.0, 15.76], [-0.01, 2.43, 16.64], [-4.2, 4.82, 17.41], [-0.0, -0.03, 18.21], [-6.26, 1.2, 7.27], [-2.09, 3.61, 8.12], [-2.09, 6.02, 8.98], [0.0, 4.82, 9.83], [-2.09, 3.61, 10.68], [-2.09, 6.02, 11.53], [0.0, 4.82, 12.38], [-2.09, 3.61, 13.23], [-2.09, 6.02, 14.09], [-0.0, 4.82, 14.93], [-2.1, 3.61, 15.8], [-2.11, 6.01, 16.61], [-0.0, 4.81, 17.44], [-2.1, 3.71, 18.39], [-6.28, -0.11, 31.26], [-3.17, 5.34, 30.65], [-4.43, 0.29, 29.31], [-0.84, 4.89, 29.09], [-5.23, -1.96, 27.78], [-5.25, 1.69, 27.14], [-3.72, -0.86, 24.24], [-0.6, 4.63, 23.61], [-5.48, -1.13, 22.23], [-2.83, 5.04, 22.04], [-5.01, 1.06, 20.66], [-4.76, -2.62, 20.14], [-3.15, 1.69, 31.26], [-0.04, 7.14, 30.65], [-1.3, 2.1, 29.31], [-3.97, 3.09, 29.09], [-2.1, -0.15, 27.78], [-2.12, 3.5, 27.14], [-0.74, 1.06, 24.04], [-3.92, 2.85, 23.46], [-2.71, 0.56, 22.18], [-0.09, 6.77, 21.93], [-1.65, 2.75, 20.85], [-1.9, -0.78, 19.86]], "largest_force_eV_per_A": 0.071}, "notes_on_the_results": {"warnings": ["WTe₂ has few states at its Fermi level, which its faces, strain or doping can therefore move, and it's calculated without spin–orbit coupling. On this k-mesh its slab shows a gap of 0.10 eV, within which that level is unsure, and the standard errors allow half of it."]}, "run_times": ["structure search with the learned potential PET-MAD and D3 (66 atoms): 159 s on 16 vCPUs (AMD EPYC).", "r²SCAN+rVV10 relaxation of a slab in our DFT code, 3 runs (24 to 66 atoms): 129 to 1,051 s each on 16 vCPUs (AMD EPYC, Intel Xeon).", "r²SCAN+rVV10 single point of a slab in our DFT code, 2 runs (42 to 66 atoms): 202 to 685 s each on 60 vCPUs (AMD EPYC, Intel Xeon).", "r²SCAN+rVV10 single point of a slab in our DFT code (24 atoms): 42 s on 16 vCPUs (AMD EPYC)."]}